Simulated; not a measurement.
{"material": "amorphous SiO₂/largely crystalline HfO₂ with an oxide layer of 50% Ga and 50% Gd", "family": "dipole layers between amorphous silica and largely crystalline hafnia", "design": {"dopant": "Ga", "codopant": "Gd", "share": 50}, "added_cations_1e14_per_cm2": {"Ga": 3.63, "Gd": 3.63}, "method": "Learned potentials made this structure. NEP89 quenched the two films, and PET-MAD relaxed them, and then, with every mass set to 25 u, melted the middle of the stack at 5000 K, held it at 3200 K for 4.5 ps, cooled it to 1400 K in 9 ps and then to 100 K, and relaxed it. r²SCAN in VASP at 420 eV (PAW, Γ point, dipole correction) then relaxed it for up to 12 steps, towards 0.12 eV/Å. Atoms tagged 0 stayed where the potentials put them, and those tagged 2 moved as one body. A threshold shift is the vacuum step of a blank, which is the same stack with a layer of HfO₂, less this stack's. The learned potential is poor for open 4f shells, so it melted Y in place of Gd, and only the DFT relaxation tells the two apart. There Gd is trivalent, with its 4f electrons held in the core, so their levels are left out of the gap. Our DFT code has no PAW file of Eu, Gd or Yb with 4f in the core, so VASP calculated these cells. The undoped ones are our DFT code's.", "check_against_measurements": "This method missed its check: for six elements, differences between mean shifts were 0.32 V off, where 0.25 was allowed and predicting no change gives 0.44. That supports a large change's direction, and not its size. The other quantities are unchecked. No measured shift was compared for Ga. Measured with Gd alone, in other stacks: about −0.35 V from a cap of unknown dose, though +0.11 V without the gate's silicon overlayer (Caraveo-Frescas et al., Applied Physics Letters, 2012).", "limits": "There is no silicon channel, gate metal or fixed charge, and the layer was put at the interface by hand. The potentials have no explicit long-range electrostatics. PET-MAD's energies favour large dipoles more than r²SCAN's do, so it probably exaggerates differences between layers. The slab's free faces can set its gap. The melt's height is fixed by an assumed volume for each oxide, which the added thickness mostly repeats.", "note": "This is one small glass. Its step scatters from glass to glass by 0.6 to 1.2 V, depending on the layer, so only the mean of many is a prediction. A state's shares are of its weight inside VASP's PAW spheres, and another division would give other shares.", "zero_of_the_shifts": "The blank only adds HfO₂ to HfO₂, which should shift nothing, yet its vacuum step lies 0.26 ± 0.05 V from that of the stack with no layer, for an unknown cause. So the zero of these shifts is unsure by about that much, and those from the blank were mostly more negative than the measured ones. This layer's mean shift is negative from the blank and positive from the stack with no layer, so the calculation doesn't show which way it moves a threshold.", "threshold_shift_of_all_cells_V": {"mean": -0.247, "standard_error": 0.072, "cells": 127, "mean_from_the_stack_with_no_layer": 0.017}, "r2SCAN": {"vacuum_step_hafnia_less_silica_eV": -0.599, "slab_gap_eV": 3.479, "highest_filled_state_shares": {"O": 0.87, "Si": 0.0, "Hf": 0.01, "Ga": 0.03, "Gd": 0.09}, "lowest_empty_state_shares": {"O": 0.42, "Si": 0.09, "Hf": 0.02, "Ga": 0.41, "Gd": 0.06}, "threshold_shift_V": -1.255, "largest_force_left_eV_per_angstrom": 0.164, "dopants": {"Ga": {"effective_coordination_number": 3.65, "oxygen_bond_angstrom": 1.863, "share_of_its_oxygens_on_Si": 0.57, "share_of_its_oxygens_on_Hf": 0.29}, "Gd": {"effective_coordination_number": 5.13, "oxygen_bond_angstrom": 2.277, "share_of_its_oxygens_on_Si": 0.31, "share_of_its_oxygens_on_Hf": 0.56}}, "Si_O_Si_bridges": 42, "oxygens_on_one_Si": 12, "O_O_bonds": 0}, "structure_from_the_learned_potentials": {"cell_angstrom": [10.5, 10.5, 29.0], "elements": "O O O O O O O O O O Si O O Si O Si O Si Si Si O O Si O Si Si O O O O O O O O O Si Si Si Si O O O O Si Si Si Si O O O O O O Si O Si Si Si O Si Si O O O Si O O O O O O O Hf O O Hf O O O Hf Hf O Hf O Hf Hf Hf Hf O Hf O O Hf O O O Hf Hf Hf O O O O O O O O O O O O Hf Hf O Hf Hf O O O Hf O O Hf O O O O O Hf O O O O O O Hf O O Hf O O O O Hf Ga O O Ga O O O Gd O Gd O O Ga Ga Gd O Gd O O O", "tags": "00000010100110011001011100111000000101111111001101010010101110101011111111121122221111221121212211222221111222121122121111112121212212212211222211111111111111111111", "positions_angstrom": [[5.554, 1.892, 6.247], [6.562, 4.452, 5.738], [10.26, 9.547, 7.684], [0.335, 1.472, 8.803], [4.855, 10.169, 7.611], [3.696, 0.195, 5.27], [8.739, 0.718, 9.482], [0.95, 10.071, 5.357], [8.202, 8.012, 11.476], [6.982, 8.707, 7.712], [5.445, 3.518, 6.541], [9.875, 1.63, 17.62], [4.21, 1.681, 12.074], [2.313, 3.588, 6.174], [0.058, 5.784, 7.949], [3.591, 7.259, 9.68], [0.004, 7.968, 12.571], [0.138, 5.9, 6.335], [1.889, 1.726, 8.406], [5.201, 8.865, 11.406], [4.656, 7.613, 8.516], [2.128, 7.203, 8.98], [2.929, 8.73, 15.489], [6.606, 5.667, 10.183], [2.177, 0.62, 5.73], [10.296, 10.442, 9.012], [4.143, 5.429, 13.288], [1.456, 1.423, 12.265], [6.622, 1.578, 10.84], [8.821, 9.131, 5.653], [3.919, 3.954, 6.083], [5.776, 3.847, 8.131], [0.394, 7.495, 5.985], [2.238, 0.575, 7.339], [6.264, 9.827, 5.471], [5.798, 1.201, 12.206], [7.304, 8.705, 6.098], [2.731, 2.002, 11.46], [0.92, 6.131, 9.221], [1.645, 7.993, 16.261], [7.881, 3.432, 9.369], [5.682, 6.734, 14.858], [1.884, 6.167, 12.055], [2.612, 5.062, 11.102], [7.601, 5.665, 6.181], [6.919, 4.729, 8.935], [8.984, 3.987, 12.48], [5.519, 10.08, 12.388], [7.612, 5.646, 7.803], [3.862, 5.807, 10.385], [9.173, 5.46, 5.734], [9.223, 10.366, 12.363], [2.057, 3.175, 7.722], [10.387, 9.056, 6.141], [10.446, 9.441, 10.281], [5.102, 0.3, 6.127], [4.612, 6.896, 13.681], [5.566, 8.991, 8.477], [1.556, 4.786, 9.882], [9.53, 8.972, 11.628], [8.067, 2.029, 10.196], [7.103, 7.134, 5.644], [3.716, 8.416, 10.854], [1.957, 2.213, 5.308], [0.323, 6.544, 11.876], [1.336, 4.87, 5.824], [5.957, 9.255, 10.024], [5.607, 7.482, 12.328], [2.729, 3.635, 11.862], [10.427, 6.758, 10.314], [2.704, 1.709, 9.846], [7.567, 4.808, 12.703], [4.994, 3.155, 17.667], [1.472, 4.425, 19.396], [8.557, 4.484, 19.303], [1.423, 7.192, 22.197], [5.016, 6.928, 20.024], [6.778, 4.678, 17.485], [8.423, 5.826, 23.673], [10.173, 4.526, 23.302], [4.926, 1.942, 22.2], [4.926, 5.823, 23.669], [10.326, 5.454, 19.658], [8.535, 1.825, 20.042], [0.869, 0.747, 16.11], [8.74, 8.264, 18.558], [6.671, 9.775, 23.299], [6.676, 4.53, 23.3], [8.286, 6.324, 15.123], [6.679, 0.806, 19.614], [6.672, 8.303, 21.907], [7.815, 2.818, 15.752], [1.422, 1.941, 22.201], [1.44, 6.946, 20.125], [1.422, 8.632, 23.722], [8.421, 0.573, 23.677], [4.7, 8.247, 18.405], [10.173, 0.624, 19.412], [10.171, 9.777, 23.3], [3.174, 3.052, 21.916], [10.173, 3.053, 21.914], [8.42, 8.632, 23.719], [4.927, 3.383, 23.727], [1.505, 2.503, 15.463], [1.415, 1.498, 20.066], [4.796, 4.511, 19.153], [9.778, 4.39, 16.74], [4.92, 0.573, 23.672], [10.173, 8.302, 21.91], [3.173, 8.304, 21.91], [1.333, 10.41, 17.898], [8.423, 7.191, 22.195], [3.088, 5.556, 19.652], [9.105, 8.445, 16.641], [4.922, 7.191, 22.195], [3.174, 4.526, 23.302], [3.114, 6.835, 18.153], [1.424, 5.822, 23.67], [6.698, 7.458, 18.017], [6.712, 5.71, 19.298], [10.368, 6.774, 18.137], [1.207, 5.134, 14.844], [1.497, 8.276, 18.376], [3.052, 9.175, 19.294], [8.424, 3.384, 23.727], [10.402, 9.088, 19.402], [10.17, 5.774, 21.715], [3.514, 1.88, 17.834], [8.423, 1.94, 22.202], [4.863, 1.767, 20.131], [1.422, 3.38, 23.73], [3.166, 0.525, 21.716], [6.65, 2.075, 18.045], [3.173, 5.776, 21.716], [10.169, 0.524, 21.717], [3.196, 0.721, 19.413], [4.923, 8.631, 23.723], [6.67, 0.525, 21.716], [8.454, 3.13, 17.709], [5.344, 10.028, 18.918], [1.42, 0.572, 23.674], [6.675, 5.775, 21.712], [6.676, 3.054, 21.913], [3.172, 9.778, 23.3], [0.105, 3.704, 15.272], [4.224, 8.732, 16.494], [6.617, 1.822, 13.442], [7.743, 1.204, 14.858], [3.454, 7.966, 14.104], [9.687, 3.145, 13.708], [9.009, 2.666, 11.469], [3.0, 3.971, 14.398], [8.137, 10.059, 19.016], [7.109, 8.189, 15.731], [9.809, 0.824, 14.777], [7.025, 10.198, 15.376], [7.257, 6.445, 11.667], [10.252, 1.25, 12.978], [6.794, 4.746, 15.123], [2.29, 10.19, 15.168], [10.267, 6.595, 15.902], [4.669, 3.81, 15.811], [9.987, 5.225, 12.257], [8.363, 6.9, 20.045]]}, "structure_after_r2SCAN": {"cell_angstrom": [10.5, 10.5, 29.0], "elements": "O O O O O O O O O O Si O O Si O Si O Si Si Si O O Si O Si Si O O O O O O O O O Si Si Si Si O O O O Si Si Si Si O O O O O O Si O Si Si Si O Si Si O O O Si O O O O O O O Hf O O Hf O O O Hf Hf O Hf O Hf Hf Hf Hf O Hf O O Hf O O O Hf Hf Hf O O O O O O O O O O O O Hf Hf O Hf Hf O O O Hf O O Hf O O O O O Hf O O O O O O Hf O O Hf O O O O Hf Ga O O Ga O O O Gd O Gd O O Ga Ga Gd O Gd O O O", "tags": "00000010100110011001011100111000000101111111001101010010101110101011111111121122221111221121212211222221111222121122121111112121212212212211222211111111111111111111", "positions_angstrom": [[5.554, 1.892, 6.247], [6.562, 4.452, 5.738], [10.26, 9.547, 7.684], [0.335, 1.472, 8.803], [4.855, 10.169, 7.611], [3.696, 0.195, 5.27], [8.745, 0.686, 9.42], [0.95, 10.071, 5.357], [8.258, 8.009, 11.448], [6.982, 8.707, 7.712], [5.445, 3.518, 6.541], [10.282, 1.503, 17.453], [4.31, 1.755, 12.062], [2.313, 3.588, 6.174], [0.058, 5.784, 7.949], [3.593, 7.26, 9.675], [0.047, 7.984, 12.56], [0.138, 5.9, 6.335], [1.889, 1.726, 8.406], [5.245, 8.852, 11.387], [4.656, 7.613, 8.516], [2.128, 7.214, 8.974], [3.266, 8.655, 15.347], [6.616, 5.662, 10.177], [2.177, 0.62, 5.73], [10.296, 10.442, 9.012], [4.207, 5.343, 13.055], [1.598, 1.336, 12.203], [6.705, 1.56, 10.84], [8.821, 9.131, 5.653], [3.919, 3.954, 6.083], [5.776, 3.847, 8.131], [0.394, 7.495, 5.985], [2.238, 0.575, 7.339], [6.264, 9.827, 5.471], [5.878, 1.196, 12.2], [7.304, 8.705, 6.098], [2.824, 1.997, 11.406], [0.933, 6.127, 9.219], [2.002, 7.89, 16.11], [7.886, 3.42, 9.321], [5.911, 6.485, 14.639], [1.959, 6.252, 11.999], [2.677, 5.08, 11.118], [7.601, 5.665, 6.181], [6.919, 4.729, 8.935], [9.159, 3.932, 12.361], [5.537, 10.086, 12.356], [7.612, 5.646, 7.803], [3.898, 5.797, 10.325], [9.173, 5.46, 5.734], [9.247, 10.391, 12.3], [2.057, 3.175, 7.722], [10.387, 9.056, 6.141], [10.498, 9.449, 10.276], [5.102, 0.3, 6.127], [4.787, 6.748, 13.531], [5.566, 8.991, 8.477], [1.582, 4.806, 9.904], [9.57, 8.977, 11.605], [8.116, 2.018, 10.138], [7.103, 7.134, 5.644], [3.752, 8.413, 10.849], [1.957, 2.213, 5.308], [0.387, 6.568, 11.85], [1.336, 4.87, 5.824], [5.991, 9.261, 10.008], [5.718, 7.448, 12.227], [2.747, 3.612, 11.796], [10.424, 6.758, 10.303], [2.77, 1.695, 9.798], [7.72, 4.716, 12.564], [5.389, 2.976, 17.552], [1.855, 4.315, 19.133], [8.96, 4.343, 19.14], [1.859, 7.024, 21.954], [5.419, 6.783, 19.812], [7.162, 4.49, 17.356], [8.858, 5.658, 23.43], [10.609, 4.359, 23.059], [5.361, 1.774, 21.957], [5.361, 5.655, 23.426], [10.713, 5.338, 19.417], [8.946, 1.67, 19.806], [1.143, 0.597, 15.959], [9.112, 8.123, 18.319], [7.107, 9.607, 23.056], [7.111, 4.362, 23.057], [8.605, 6.164, 14.892], [7.099, 0.624, 19.396], [7.107, 8.135, 21.664], [8.192, 2.632, 15.636], [1.858, 1.773, 21.958], [1.842, 6.797, 19.896], [1.857, 8.464, 23.479], [8.856, 0.406, 23.433], [5.078, 8.091, 18.21], [10.606, 0.447, 19.212], [10.606, 9.609, 23.057], [3.61, 2.884, 21.672], [10.609, 2.885, 21.671], [8.856, 8.464, 23.476], [5.362, 3.215, 23.483], [1.768, 2.338, 15.31], [1.85, 1.327, 19.848], [5.164, 4.373, 18.977], [10.087, 4.268, 16.59], [5.355, 0.405, 23.429], [10.609, 8.134, 21.667], [3.608, 8.136, 21.667], [1.663, 10.24, 17.722], [8.858, 7.023, 21.952], [3.471, 5.414, 19.427], [9.43, 8.331, 16.408], [5.358, 7.023, 21.952], [3.61, 4.359, 23.059], [3.512, 6.699, 17.942], [1.859, 5.654, 23.427], [7.073, 7.296, 17.82], [7.109, 5.567, 19.114], [10.736, 6.661, 17.91], [1.542, 4.949, 14.668], [1.869, 8.136, 18.187], [3.434, 9.024, 19.066], [8.859, 3.216, 23.483], [10.764, 8.921, 19.2], [10.606, 5.606, 21.471], [3.911, 1.703, 17.646], [8.859, 1.772, 21.958], [5.3, 1.64, 19.89], [1.858, 3.212, 23.486], [3.601, 0.357, 21.472], [7.052, 1.891, 17.847], [3.609, 5.608, 21.472], [10.604, 0.356, 21.473], [3.641, 0.549, 19.221], [5.358, 8.463, 23.48], [7.106, 0.357, 21.472], [8.837, 2.962, 17.593], [5.72, 9.858, 18.772], [1.856, 0.404, 23.431], [7.11, 5.607, 21.469], [7.111, 2.886, 21.669], [3.607, 9.61, 23.057], [0.392, 3.564, 15.113], [4.596, 8.611, 16.311], [6.691, 1.811, 13.449], [7.962, 1.058, 14.735], [3.709, 7.877, 13.962], [9.888, 3.047, 13.558], [9.147, 2.651, 11.322], [3.343, 3.72, 14.285], [8.541, 9.924, 18.748], [7.379, 7.99, 15.523], [10.083, 0.667, 14.679], [7.271, 9.998, 15.07], [7.354, 6.416, 11.628], [10.409, 1.185, 12.902], [7.121, 4.533, 14.977], [2.626, 10.109, 15.033], [10.616, 6.478, 15.663], [5.023, 3.667, 15.719], [10.139, 5.207, 12.258], [8.776, 6.755, 19.816]]}, "run_times": ["melt and quench of 2 cells with the learned potential PET-MAD, 64 runs (164 atoms): 2,057 to 6,006 s each on 4 vCPUs (AMD EPYC, Intel Xeon).", "r²SCAN relaxation in VASP, 128 runs (164 atoms): 803 to 10,857 s each on 16 vCPUs (AMD EPYC, Intel Xeon).", "HSE06 single point in VASP, 4 runs (164 atoms): 1,574 to 2,315 s each on 16 vCPUs (AMD EPYC, Intel Xeon)."]}